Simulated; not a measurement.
{"formula": "MnScInF6", "space_group": "P312", "property": "dielectric response", "method": {"name": "r²SCAN+U (U = 1.7 eV on Mn) finite displacements for the vibrations and the Born charges, by forces and Berry phases, and HSE06 perturbation theory for the electronic permittivity, at 0 K, in its magnetic order", "program": "dft", "known_error": "In our tests of this method on magnetic insulators in which HSE06 gave a value, most of them with a U, the electronic permittivity was typically 5% from the measured one (12 crystals, whose mean errors reached 10%), and the static one typically 7% (15, many measured at room temperature, whose mean errors reached 21%)."}, "notes": ["Perturbation theory here doesn't take r²SCAN with spin, so the electronic permittivity is HSE06's, on the same structure.", "The indices and the reflectance, at normal incidence, hold well below the gap and above the vibrations, and the polarisability is by Clausius and Mossotti's relation. A single permittivity is a mean over directions, and the single index and the reflectance follow from the mean electronic permittivity. The principal indices are listed lowest first, and the birefringence is their spread.", "Tensors have x along a and y in the plane of a and b, and a Born tensor is that of the atom at its site's listed position, with a row for each direction of the field.", "The listed frequencies are harmonic, at Γ and transverse, with each degenerate set given once. Stability away from Γ wasn't calculated.", "The static permittivity is for a cell that keeps its shape, so it leaves out any part from a piezoelectric strain.", "The remaining notes are on the crystal's structure and ground state.", "In our tests on five chlorides and bromides, the gap in r²SCAN with a U was up to 1.5 eV too narrow. We have tested no fluoride, whose gap may be several eV too narrow.", "r²SCAN+U can choose the wrong magnetic order, or give one to a crystal that really has none."], "caution": "The crystal's structure or ground state is in some doubt; see the notes after the results.", "structure": {"cell": {"a": 5.631, "c": 5.71}, "sites": [["Mn", "1a", 0, 0, 0], ["Sc", "1c", "1/3", "2/3", 0], ["In", "1f", "2/3", "1/3", 0.5], ["F", "6l", 0.0556, 0.3468, 0.1943]], "relaxed_in": "r²SCAN+U (U = 1.7 eV on Mn)", "starting_structure": "a calculated one from the Alexandria database"}, "values": {"static_permittivity": 13.5, "electronic_permittivity": 2.42, "ionic_permittivity": 11.1, "refractive_index": 1.55, "principal_refractive_indices": [1.548, 1.558, 1.558], "birefringence": 0.01, "reflectance_below_the_gap": 0.047, "electronic_polarisability_Å3_per_formula_unit": 12.0, "static_permittivity_tensor": [[13.2, 0, 0], [0, 13.2, 0], [0, 0, 14.2]], "electronic_permittivity_tensor": [[2.43, 0, 0], [0, 2.43, 0], [0, 0, 2.4]], "born_charges_e": [{"site": "Mn", "mean": 2.35, "tensor": [[2.55, 0, 0], [0, 2.55, 0], [0, 0, 1.96]]}, {"site": "Sc", "mean": 3.59, "tensor": [[3.75, 0, 0], [0, 3.75, 0], [0, 0, 3.29]]}, {"site": "In", "mean": 1.76, "tensor": [[1.62, 0, 0], [0, 1.62, 0], [0, 0, 2.04]]}, {"site": "F", "mean": -1.28, "tensor": [[-1.19, -0.15, 0.57], [-0.11, -1.45, 0.16], [0.55, 0.18, -1.21]]}], "infrared_active_frequencies_cm-1": [50, 58, 91, 93, 122, 175, 224, 253, 307, 333, 344, 427, 450], "permittivity_that_each_adds": [5.07, 3.11, 0.12, 0.0, 0.17, 0.4, 0.39, 0.05, 0.17, 0.84, 0.02, 0.36, 0.4], "other_optical_frequencies_cm-1": [147, 386, 480], "highest_polar_longitudinal_frequency_cm-1": 540}, "ground_state": {"method": "r²SCAN+U", "program": "dft", "energy_above_hull_meV_per_atom": 69, "magnetic_order": "ferromagnetic", "kind_of_order_is_decided_in_this_method": false}, "notes_on_the_results": {"notes": ["Of the 11.1 that the ions add to the mean permittivity, 5.07 comes from the vibration at 50 cm⁻¹ (kinetic energy 64% In and 23% F) and 3.11 from that at 58 cm⁻¹ (63% In and 28% F). The polar vibrations' mean frequency, weighted by what each adds and taken over inverse squares, is 60 cm⁻¹.", "The lowest optical vibration's kinetic energy is 64% In and 23% F, and the highest one's 100% F.", "For comparison, the crystal was relaxed again and calculated wholly in PBEsol, with a U of 3.9 eV on Mn. Its volume there is 0.8% smaller. Its gap on the k-mesh is then 3.70 eV. That gives a mean electronic permittivity of 2.65 and a static one of 13.0, with the lowest vibration at 52 cm⁻¹. That relaxation, and any run in PBEsol with phonons or Berry phases, count in this record's times, but not in its values.", "The remaining notes are on the crystal's structure and ground state.", "The magnetic order is undecided, since the lowest states are too close to rank with confidence.", "The gap depends on the order: in r²SCAN+U and on the same k-points, another state, with opposed spins and no net moment, has a gap that is 0.26 eV wider."]}, "run_times": {"this_property": ["r²SCAN+U finite-difference Γ-point phonons with their ground state (9 atoms, 4×4×4 k-mesh, spin-polarised): 2.0 min on 16 vCPUs (Intel Xeon).", "r²SCAN+U single point with Berry-phase polarisation, 10 runs (9 atoms, 4×4×4 k-mesh, spin-polarised): 18 to 44 s each on 4 vCPUs (Intel Xeon), summing to 5.9 min.", "HSE06 single point (9 atoms, 3×3×3 k-mesh, spin-polarised): 24 s on 16 vCPUs (Intel Xeon).", "HSE06 DFPT permittivity and Born charges with their ground state (9 atoms, 3×3×3 k-mesh, further k-points of its own for the field's response, spin-polarised): 3.0 min on 16 vCPUs (Intel Xeon).", "PBEsol+U single point (9 atoms, 4×4×4 k-mesh, spin-polarised): 8 s on 4 vCPUs (AMD EPYC).", "PBEsol+U relaxation (9 atoms, 4×4×4 k-mesh, spin-polarised, 7 steps): 17 s on 4 vCPUs (AMD EPYC).", "PBEsol+U relaxation (9 atoms, 7×7×7 k-mesh, spin-polarised, 2 steps): 9 s on 16 vCPUs (AMD EPYC).", "PBEsol+U single point with band energies, 3 runs (9 atoms, 7×7×7 k-mesh, spin-polarised): from 14 s (bands at 15 k-points) to 25 s (bands at 68 k-points) on 4 vCPUs (AMD EPYC), summing to 54 s.", "PBEsol+U DFPT Γ-point phonons, permittivity and Born charges with their ground state (9 atoms, 4×4×4 k-mesh, further k-points of its own for the field's response, spin-polarised): 24 s on 16 vCPUs (Intel Xeon).", "Together these used 2.1 vCPU-hours."]}}